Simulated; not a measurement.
{"property": "the formation energy and dipole of a step, from a vicinal face", "crystal": "hcp Ru", "terrace": "(0001)", "step": "the open step along [1-100]", "vicinal_face": "(11-26)", "PBEsol_sizes_ang": {"terraces' width": 4.03, "step's period": 4.65, "step's height": 2.12}, "series": ["The open step along [1-100] on Ru(0001), by the terraces' width", "The open step along [1-100] between (0001) terraces, on the (11-26) faces of hcp crystals, by the crystal"], "method": "Plane-wave PAW DFT in VASP 6.6.1, in r²SCAN+rVV10, PBEsol, RPBE and LDA, with the dataset Ru (made for PBE), a cutoff of 400 eV and 0.3 eV of first-order Methfessel–Paxton smearing, from which the energies are extrapolated to none. In rVV10, b is 11.95. PBEsol relaxed the atoms, keeping their symmetry, until no force passed 0.009 eV/Å, with rough real-space projectors and 20 k-points in the whole zone. Each method's energy is a single point on that structure, stretched to the method's own bulk lattice, on 96 k-points in PBEsol and as dense a mesh in the others. Each slab's energy includes a small correction for the truncation of its Ewald sum. The runs have no spin. There is no spin–orbit, zero-point or thermal term. No reconstruction was tried, though some real faces and edges have one.", "definitions": "A vicinal face is a regular staircase of terraces and steps, each one layer high. The step's energy is the face's energy less that of its terraces, for each period or length of step, so it includes the steps' interaction at this spacing. The terraces' part is read from a straight line through the energies of relaxed flat slabs of 4 to 12 layers, whose single points have 1681 k-points, at as many Ru atoms for the area projected on the terrace. That fit, and the mean that gives the terrace's work function, weight the thicker slabs more. The crystal's two sorts of layer take turns, so the values are means over the two steps of a cell. The dipole is the fall in the work function from the flat terrace's, times the face's area for each period of step and the vacuum's permittivity, and is positive with its positive end outward. Each slab was cut from the bulk crystal with a centre of inversion, so that its two faces are alike, and no atom is held. Lengths are in Å, and atoms are listed from the outermost in. Neighbours are those within 3.15 Å as cut. An atom's move and the mean change in its distances to them are from the slab as cut. Its d centre is the mean energy of its filled d states, relative to the Fermi level.", "known_errors": "This method missed our check against 13 measured step energies, some of which are free energies at high temperature. r²SCAN+rVV10's median error was 17% (PBEsol 11%, LDA 14%, RPBE 41%), within our mark of 20%, but only 61% of clearly different pairs came in the right order, where we asked for 80%. Its eight values on Cu, Ag, Pt and Pb were all within 20%, and two on TiN(100) within 31%. On Nb(110) it was five times the measured value, whose surface probably held oxygen. Its dipoles were 28% under the measured one on Cu(111), and 76% under on Pt(111). In PBEsol tests, steps' energies on Cu(111), Cu(100), Ru(0001), Mo(110) and Ir(111) stayed within ±1.5% in slabs 16 to 24 Å thick. Al's were up to 17% higher at 18 Å than at 24 Å with a denser k-mesh and wider smearing, and their dipoles were up to 3.5 times as large, or of the other sign. From 24 to 36 Å, four of Al's then stayed within ±3%, though their dipoles still moved by 10 to 28%. One on Ir(110) varied by ±9% from 18 to 30 Å, one on Pb(100) by ±10% from 18 to 24 Å, and one on Pb(111) by ±13% from 18 to 36 Å. On wide terraces of Cu and Ag, a k-mesh 1.7 times as dense each way moved them by 1 to 3%. Relaxing in each method moved those on Cu, Ru, Mo and TiN(100) by at most 0.5%. None of 13 steps found a lower structure when shaken in a cell twice as long.", "step_energy_meV_per_period": {"r²SCAN+rVV10": 1265, "PBEsol": 1266, "RPBE": 1052, "LDA": 1314}, "step_energy_meV_per_ang": {"r²SCAN+rVV10": 270.4, "PBEsol": 272.0, "RPBE": 222.7, "LDA": 283.7}, "agreement": "The methods agree on its sign, and their range is 21% of their mean.", "changes_in_PBEsol's_energy_per_period_in_numerical_checks": {"a slab about 13 Å thick in place of 18": "-26 meV (2%)", "a k-mesh about 1.25 times as coarse each way": "+1 meV (0%)", "the two flat slabs of the nearest thicknesses in place of the line through all": "-10 meV (1%)"}, "trial_with_spin": "In r²SCAN+rVV10, on the relaxation's k-mesh and begun with 1 μB on each transition-metal atom, the thinner slab kept up to 0.66 μB on an atom, and changed in energy by -5 meV for each period of step, with its terrace and all that lies beneath.", "vicinal_face's_surface_energy_J_per_m2": {"r²SCAN+rVV10": 3.761, "PBEsol": 3.637, "RPBE": 2.889, "LDA": 3.826}, "vicinal_face's_work_function_eV": {"r²SCAN+rVV10": 4.47, "PBEsol": 4.5, "RPBE": 4.22, "LDA": 4.74}, "step_dipole_debye_per_period": {"r²SCAN+rVV10": 0.364, "PBEsol": 0.36, "RPBE": 0.341, "LDA": 0.351}, "change_in_PBEsol's_dipole_on_the_thinner_slab": "+0.009 debye (2%)", "in_PBEsol": {"missing_neighbours_per_period_beyond_the_terraces'": 4.0, "estimate_from_the_terrace's_energy_and_square_roots_of_neighbour_counts_meV_per_period": 1800, "fall_in_the_step's_energy_by_relaxation_meV_per_period": 188, "slab": {"face": "(11-26)", "atoms": {"Ru": 52}, "thickness_in_the_terrace's_layers": 8.7, "cell_ang": [[4.654, 0.0, 0.0], [0.0, 9.105, 0.0], [0.0, 0.0, 27.6]], "upper_face's_atoms_that_lack_neighbours": ["Ru at 3.10 7.97 21.43; 6 neighbours; moved by -0.01 -0.07 -0.18; bonds -3.4%; d centre -2.51 eV", "Ru at 3.88 3.42 21.43; 6 neighbours; moved by +0.01 -0.07 -0.18; bonds -3.4%; d centre -2.51 eV", "Ru at 0.80 6.89 20.89; 8 neighbours; moved by +0.03 +0.04 -0.09; bonds -2.1%; d centre -2.74 eV", "Ru at 1.53 2.34 20.89; 8 neighbours; moved by -0.03 +0.04 -0.09; bonds -2.1%; d centre -2.74 eV", "Ru at 3.10 5.67 20.36; 10 neighbours; moved by +0.00 +0.02 -0.01; bonds -0.8%; d centre -2.96 eV", "Ru at 3.88 1.12 20.36; 10 neighbours; moved by +0.00 +0.02 -0.01; bonds -0.8%; d centre -2.96 eV", "Ru at 0.80 4.51 19.78; 11 neighbours; moved by +0.02 +0.04 +0.04; bonds -0.4%; d centre -3.22 eV", "Ru at 1.53 9.06 19.78; 11 neighbours; moved by -0.02 +0.04 +0.04; bonds -0.4%; d centre -3.22 eV"]}}, "terrace's_surface_energy_J_per_m2": {"r²SCAN+rVV10": 3.179, "PBEsol": 3.027, "RPBE": 2.391, "LDA": 3.19}, "terrace's_work_function_eV": {"r²SCAN+rVV10": 5.11, "PBEsol": 5.14, "RPBE": 4.81, "LDA": 5.37}, "bulk_lattices_ang": {"r²SCAN+rVV10": {"a": 2.701, "c": 4.253}, "PBEsol": {"a": 2.687, "c": 4.235}, "RPBE": {"a": 2.728, "c": 4.299}, "LDA": {"a": 2.675, "c": 4.219}}, "doubts": ["Some of these results are doubtful; see the notes after them."], "notes_on_the_results": {"doubts": ["In r²SCAN+rVV10, spin lowers the thinner slab by 5 meV for each period of step, so that method's values, which are without spin, aren't of its lowest state. The other methods weren't tried with spin."]}, "run_times": ["r²SCAN+rVV10 fit of a bulk lattice, in VASP (2 atoms): 517 s on 16 vCPUs (AMD EPYC).", "PBEsol fit of a bulk lattice, in VASP (2 atoms): 189 s on 16 vCPUs (AMD EPYC).", "RPBE fit of a bulk lattice, in VASP (2 atoms): 158 s on 16 vCPUs (AMD EPYC).", "LDA fit of a bulk lattice, in VASP (2 atoms): 156 s on 16 vCPUs (AMD EPYC).", "PBEsol relaxation of a slab, in VASP, 2 runs (36 to 52 atoms): 541 to 1,275 s each on 32 vCPUs (AMD EPYC).", "r²SCAN+rVV10 single point of a slab, in VASP, 3 runs (36 to 52 atoms): 239 to 3,134 s each on 32 vCPUs (AMD EPYC).", "PBEsol relaxation of a slab, in VASP, 9 runs (4 to 12 atoms): 42 to 439 s each on 16 vCPUs (AMD EPYC, Intel Xeon).", "r²SCAN+rVV10 single point of a slab, in VASP, 9 runs (4 to 12 atoms): 128 to 954 s each on 16 vCPUs (AMD EPYC).", "PBEsol single point of a slab, in VASP, 3 runs (36 to 52 atoms): 619 to 1,261 s each on 32 vCPUs (AMD EPYC).", "PBEsol single point of a slab, in VASP, 9 runs (4 to 12 atoms): 56 to 566 s each on 16 vCPUs (AMD EPYC).", "RPBE single point of a slab, in VASP (52 atoms): 1,595 s on 32 vCPUs (AMD EPYC).", "RPBE single point of a slab, in VASP, 9 runs (4 to 12 atoms): 51 to 303 s each on 16 vCPUs (AMD EPYC).", "LDA single point of a slab, in VASP (52 atoms): 964 s on 32 vCPUs (Intel Xeon).", "LDA single point of a slab, in VASP, 9 runs (4 to 12 atoms): 35 to 396 s each on 16 vCPUs (AMD EPYC)."]}